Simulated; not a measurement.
{"formula": "CdZnGe2P4", "space_group": "I-4", "property": "point defect", "of": {"defect": "Cd vacancy"}, "method": {"name": "r²SCAN supercell at one k-point, searched from several starting structures in PBEsol, corrected for its size, and set against HSE06's band edges", "program": "VASP 6.6.1, with our DFT code for the band edges and the permittivity, and pydefect 0.10.1 for the correction", "known_error": "This sort of defect wasn't checked systematically, but donors' levels deeper than 0.1 eV were 0.4 eV from measured ones on average, and anion vacancies' 0.6 eV; formation energies were 0.5 eV off for Schottky and Frenkel pairs, nearly all in halides, and a like calculation of neutral oxygen vacancies was 0.8 eV off."}, "notes": ["Charges from +2 to −2 were calculated, in a supercell of 48 atoms whose images lie 10.4 Å apart. There, at one mean-value k-point, away from Γ, VASP relaxed 20 defect structures with PBEsol, and then, with r²SCAN, the best at each charge that the defect held. A relaxation stops, often at its first step in the second functional, once it is predicted to gain under 4 meV more in the first or 8 meV in the second, and that gain is counted. One that runs out of steps may have up to 50 meV left. The size correction (after Kumagai and Oba) uses a static permittivity of 12.8 to 12.9 by axis.", "At a charge of 0 or above, the vacancy's holes can bond the anions around it in many ways. So further starting structures brought those anions together, or moved one towards the empty site. The most promising new structures, if any, were also relaxed in r²SCAN, and count where it finds them clearly lower. A still lower one isn't ruled out.", "The remaining notes are on the crystal's structure and ground state.", "The gap in r²SCAN is typically 20 to 30% too narrow, by our tests."], "caution": "Some of these results are doubtful; see the notes after them.", "values": {"host_band_gap_eV": 1.84, "stable_charges": null, "transition_levels": [{"charges": "+1/0", "above_valence_band_eV": null, "below_conduction_band_eV": null}, {"charges": "0/-2", "above_valence_band_eV": null, "below_conduction_band_eV": null}], "formation_energy_with_fermi_level_at_valence_band_top_eV": {"+1": 2.05, "0": null, "-2": 3.44}, "formation_energy_with_fermi_level_in_mid_gap_eV": 1.59, "growth_for_these_energies": {"favours_the_defect": "most", "chemical_potentials_from_elements_at_0_K_eV": {"Cd": -0.61}, "in_equilibrium_with": ["the phases into which the crystal would decompose, in its place", "solid CdGeP₂ from the Materials Project", "solid CdP₄ from the Materials Project", "solid GeP from the Materials Project"]}, "opposite_growth": {"chemical_potentials_from_elements_at_0_K_eV": {"Cd": -0.04}, "in_equilibrium_with": ["the phases into which the crystal would decompose, in its place", "elemental Ge", "solid CdGeP₂ from the Materials Project", "solid Cd₃P₂ from the Materials Project"], "adds_to_formation_energy_eV": 0.58}, "unpaired_electrons": {"+1": 1, "0": 0, "-2": 0}}, "structure": {"cell": {"a": 5.594, "c": 10.817}, "sites": [["Cd", "2a", 0, 0, 0], ["Zn", "2c", 0, 0.5, 0.25], ["Ge", "2b", 0, 0, 0.5], ["Ge", "2d", 0, 0.5, 0.75], ["P", "8g", 0.2311, 0.2379, 0.6302]], "relaxed_in": "r²SCAN", "starting_structure": "a calculated one from the Open Quantum Materials Database"}, "ground_state": {"method": "r²SCAN", "program": "our DFT code", "energy_above_hull_meV_per_atom": 12, "magnetic_order": "none"}, "notes_on_the_results": {"notes": ["Aligned by the mean electrostatic potential, HSE06's valence-band top lies 0.27 eV below r²SCAN's, and its conduction-band bottom 0.19 eV above r²SCAN's, whose gap is 1.38 eV with the supercell's settings. Unless it is said below, a deep level stays put while those edges move, so its depth changes by that edge's shift.", "It isn't clear whether one of its orbitals shifts with a band edge from r²SCAN to HSE06, which leaves its level (+2/+1) unsettled.", "At a charge of −2, its 4 nearest P (at first 2.53 Å away) move about 0.3 Å inwards. At a charge of +1, with one unpaired electron and 53% of the atoms' spin on two Ge and one P, one P atom nearby moves 2.5 Å, into the empty site, and then has 3 P at 2.26 to 2.33 Å. At a charge of +2, one P atom nearby moves 2.5 Å, into the empty site, and then has 3 P at 2.25 to 2.32 Å.", "These energies put the crystal 12 meV per atom above its competing phases of other formulas, which is within the functional's error, so it is taken as level with them, which narrows the chemical potentials' range or fixes them.", "The following capture's numbers are only for information, and aren't settled, since the energy of one of its two charges isn't. At a charge of +1 the defect can capture an electron from the conduction-band bottom, which frees 1.20 eV. The atoms then move, by 2.4 amu^½ Å in mass-weighted distance, and give 0.18 eV to phonons, so the emission peaks at 1.02 eV. Of that relaxation, 0.02 eV is the correction for the cell's size, mostly for the ions' polarisation beyond it. The motion and its forces are only those within the cell. By the forces that set off that motion, the phonons' mean energy is 26 meV, and so the Huang–Rhys factor is 6.9. That makes the band 0.16 eV wide at half its height in the cold, and 0.24 eV at 300 K. The two states' parabolas cross 1.4 eV up, which is the classical barrier to capture without light. Any error in HSE06's gap passes into these energies. This capture is at the level (+1/0), 0.64 eV above the valence-band top and 1.20 eV below the conduction-band bottom. That isn't among the levels above, since the state at a charge of 0 misses being stable by 0.18 eV where it comes nearest. In that state, one P atom nearby moves 2.5 Å, into the empty site, and then has 3 P at 2.28 to 2.35 Å.", "The energy at a charge of +2 turns on whether one of its orbitals shifts with a band edge from r²SCAN to HSE06, so neither that nor its levels are settled. The closed shell at a charge of 0 came out unstable beside a stable open one, from whose structure it wasn't started. So a lower form or spin of it may have been missed, and its energy and levels aren't settled. Whether a charge more positive than +1 is stable isn't known, since that turns on an energy that this method can't give.", "These numbers aren't settled, and are only for information. The charges that came out stable are +2, +1 and −2. With the Fermi level at the valence-band top, the formation energy came out at 1.72 eV at a charge of +2 and 2.69 eV at 0. Counted from the valence-band top, the runs put the level (+2/+1) at 0.33 eV and the level (+1/−2) at 0.46 eV.", "With the Fermi level less than 0.13 eV below the conduction-band bottom its energy is below zero, so it would form until it had pushed the Fermi level back.", "At a charge of +1 and +2 it has in effect become P on Cd's site beside a vacancy of P. No barrier to that change was calculated, so a plain vacancy may persist, with other levels. Only the nearest neighbours are listed, so longer bonds may be left out."]}, "run_times": {"this_property": ["Our DFT code, r²SCAN single point (8 atoms, 4×4×4 k-mesh): 5 s on 4 vCPUs (Intel Xeon 6975P-C).", "Our DFT code, HSE06 single point with band energies (8 atoms, 5×5×5 k-mesh, bands at 2 k-points): 71 s on 16 vCPUs (AMD EPYC).", "Our DFT code, r²SCAN single point with band energies (8 atoms, 128 k-points, bands at 4 k-points): 6 s on 4 vCPUs (AMD EPYC).", "Our DFT code, r²SCAN DFPT Γ-point phonons, permittivity and Born charges with their ground state (8 atoms, 128 k-points, 9×9×9 k-mesh for the density and further k-points of its own for the field's response): 1.7 min on 16 vCPUs (AMD EPYC).", "pydefect, finite-size charge corrections, 19 runs: 2 to 4 s each on 4 vCPUs, summing to 61 s.", "Its runs, timed or not, include those on the perfect crystal, and any on an element, but not those behind its hull of competing phases."]}}